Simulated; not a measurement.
{"formula": "ScMgAl4", "space_group": "F-43m", "property": "optical response and colour of a metal", "method": {"name": "r²SCAN", "program": "dft", "known_error": "In our tests on 21 metals, its reflectance near 633 nm missed the measured one by 4 percentage points in the median, but by 19 to 28 in copper, TiN and AuAl₂, and in an earlier test by 38 in VN."}, "notes": ["The spectrum is that of independent particles, without local fields or spin–orbit coupling. The free electrons' damping isn't calculated, but taken as 0.1 eV. The transitions between bands are smeared by 0.1 eV, and their lifetimes, which would smooth peaks and dips, are left out.", "A reflectance is a flat surface's at normal incidence, and the colour is that of its mirror reflection in daylight. They and ε are means over polarisations. The film is free-standing and has that mean ε, and the sunlight is AM1.5G. The sphere is far smaller than the wavelength, and a value for a range is a mean over photon energy. The dip is the lowest clear local minimum from 390 to 750 nm, and its place is only rough.", "The lowest plasmon is taken as the first energy at which ε₁ rises through zero with an ε₂ under 2, or under 5 if that zero is sharp. The strongest peak of energy loss can lie far higher. Over 8 eV ε₁ often grazes zero, so the plasmon can be many eV wide, and another zero could have counted. Its energy hasn't been tested against measurement."], "structure": {"cell": {"a": 7.584}, "sites": [["Sc", "4a", 0, 0, 0], ["Mg", "4c", 0.25, 0.25, 0.25], ["Al", "16e", 0.6252, 0.6252, 0.6252]], "relaxed_in": "r²SCAN", "starting_structure": "a calculated one from the Alexandria database"}, "values": {"unscreened_plasma_energy_of_free_electrons_eV": 5.32, "lowest_plasmon_eV": 14.62, "interband_onset_eV": null, "reflectance_percent": {"450 nm": 60, "550 nm": 58, "633 nm": 68, "650 nm": 66}, "permittivity_at_633_nm": {"ε1": -12, "ε2": 29}, "dip_in_reflectance": {"wavelength_nm": 530, "reflectance_percent": 58}, "interband_ε2": {"0.5 eV": 105, "0.75 eV": 71, "1 eV": 53, "1.25 eV": 34, "1.5 eV": 25, "2 eV": 25, "3 eV": 23, "5 eV": 5.9}, "plasmonic_quality_−ε1/ε2_at_633_nm": 0.42, "colour_CIELAB": {"L*": 82, "a*": 5, "b*": 1, "C*": 5}, "sunlight_absorbed_by_an_opaque_piece_percent": 31, "daylight_through_a_10_nm_film_percent": 19, "absorption_of_a_small_sphere_in_water_um2_per_um3": {"400 to 700 nm": 11, "700 to 1350 nm": 4.1}, "mean_interband_ε2_from_800_to_2500_nm": 54}, "ground_state": {"method": "r²SCAN", "program": "dft", "energy_above_hull_meV_per_atom": 82, "magnetic_order": "none"}, "notes_on_the_results": {"notes": ["With the transitions between bands, the lowest plasmon lies at 14.62 eV, where the mean ε₁ rises through zero and ε₂, with the free electrons' part, is 0.06.", "The mean ε₂ of the transitions between bands is already over 1 at 0.3 eV, the lowest energy that is looked at, so no onset is given. A clear window, in which it stays under 1 just above the plasmon, is looked for only where the plasmon lies under 5 eV.", "Between 0.5 and 5 eV, a small sphere of it in water absorbs with its most prominent peak at 1.68 eV, where its cross-section for each volume is 7.7 μm² per μm³ and ε is −5.8 + 23i. By 5 eV that cross-section has risen further, to 48. The sphere's plasmon needs ε₁ near −3.5 and a small ε₂."]}, "run_times": {"this_property": ["r²SCAN single point with independent-particle optics (6 atoms, 8×8×8 k-mesh, 57 bands, k·p interpolation between the k-points): 19 s on 4 vCPUs (AMD EPYC)."]}}